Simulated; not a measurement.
{"material": "P6/mmm YSi₂(11-20) on C2/c Ta₆S(001)", "family": "joints between two conductors", "design": {"substrate": "Ta6S", "film": "YSi2 P6/mmm", "fit": 1}, "method": "One abrupt interface between two stoichiometric slabs in vacuum, at 0 K, with the film strained to the substrate. Indices are on the axes of each space group's standard setting. Each crystal was relaxed beforehand in r²SCAN+rVV10 in VASP. The learned potential PET-MAD ranked its faces and endings, and with D3 chose the arrangement, and but for magnetic metals and some other magnets set the film's thinning and inner displacements and each slab's far face, which DFT holds as they are. r²SCAN+rVV10 in our DFT code (PAW, 480 eV, dipole correction) relaxed up to 6 Å on each side of the interface, and the same atoms of each slab alone, for up to three pairs of endings. The values are those of the pair with the highest work of separation less the cost of its two cuts, which is the potential's less what the bare slabs gain in DFT.", "check_against_measurements": {"summary": "The works were compared with published values for 30 pairs. The 6 pairs of solid elements, whose values rest on estimated surface energies, were 0.27 J/m² off (root mean square), but the 24 of a metal on a carbide, nitride or boride, mostly measured as liquid drops and then raised by 28% (the median by which the solid metals' calculated surface energies exceed their liquids' measured surface tensions), were 1.3 J/m² too high on average, and their differences hardly beat predicting none (1.15 against 1.26 J/m²). The work functions of 41 faces, nearly all of elements, were 0.31 eV off, and 0.11 eV too low on average. Works between other compounds, and the distance, are unchecked. About a fifth of the library was added after this comparison: most of its magnets, ordered alloys and semimetals, every crystal of over 24 atoms, and those with Pr, Nd or a noble gas.", "properties": {"work of separation": {"bar": "missed, with an error in a change of 1.18 J/m², against a bar of 0.45 and 1.44 for predicting no change", "least_change_taken_as_resolved": "1.45 J/m²"}, "contact potential": {"bar": "missed, with an error in a change of 0.41 eV, against a bar of 0.30 and 0.82 for predicting no change", "least_change_taken_as_resolved": "0.45 eV"}}}, "warnings": ["Only those faces of Ta₆S that have small cells were tried, so it may have one of lower energy.", "Nothing tests how far the two crystals would react in time, or whether this interface could be grown. Other faces, endings or oxygen contents can give very different values."], "caution": "Some of these results are doubtful; see the notes after them.", "substrate": {"formula": "Ta6S", "space_group": "C2/c", "lattice_lengths_A": [14.161, 5.256, 14.791], "face": "(001)", "cells_in_the_ending": 1, "outer_planes_before_relaxing": "Ta, Ta₂ at 1.0 Å, Ta₂ at 1.9 Å, Ta₂ at 2.8 Å (the cut goes through a plane of Ta₂, and leaves it partly filled, with Ta)", "on_the_relaxed_bare_face": "each element's outermost atom lies at a depth of 0.0 Å for Ta and 4.4 Å for S", "bare_work_function_eV": 3.7}, "film": {"formula": "YSi2", "space_group": "P6/mmm", "lattice_lengths_A": [4.067, 4.067, 3.975], "face": "(11-20)", "cells_in_the_ending": 1, "outer_planes_before_relaxing": "YSi₂, YSi₂ at 2.0 Å", "on_the_relaxed_bare_face": "each element's outermost atom lies at a depth of 0.0 Å for Si and 0.2 Å for Y", "note": "The lattice lengths are the unstrained crystal's, and the bare levels the strained film's.", "bare_work_function_eV": 3.77}, "fit": "4 cells of YSi₂(11-20) on 3 of Ta₆S(001), with [1-10-2] along [1-30], in 111.7 Å² and 156 atoms; the film is strained by +0.5% and −0.8% in the plane and +0.1% along its normal", "values": {"work_of_separation_J_per_m2": 3.97, "shortest_distance_across_A": 2.52, "contact_potential_eV": 0.07}, "standard_errors": {}, "definitions": {"work_of_separation_J_per_m2": "The energy to part the interface into two relaxed slabs, with the film still strained.", "shortest_distance_across_A": "The shortest distance between an atom of the substrate and one of the film.", "contact_potential_eV": "The film's work function less the substrate's, on the bare faces that join."}, "search": ["the learned potential PET-MAD, with D3's dispersion, relaxed 32 placings of 2 pairs of endings, and has a work of separation of 4.40 J/m² for this one", "Ta₆S ends, before relaxing and in one cell of its face, in Ta, Ta₂ at 1.0 Å, Ta₂ at 1.9 Å, Ta₂ at 2.8 Å (the cut goes through a plane of Ta₂, and leaves it partly filled, with Ta)", "YSi₂ ends, before relaxing and in one cell of its face, in YSi₂, YSi₂ at 2.0 Å"], "other_endings": [], "bonding": "shortest distance across 2.52 Å (Si–Ta, the film's atom first); contacts within 1.17 times their covalent radii and 0.7 Å of both atoms' shortest: Si–Ta 33.1 per nm² at 2.52–3.15 Å, Y–Ta 4.5 per nm² at 2.97–3.85 Å", "structure": {"cell_A": [[7.885, 7.08, 0.0], [-7.885, 7.08, 0.0], [0.0, 0.0, 38.4]], "symbols": "Ta Ta S S Ta Ta Ta Ta Ta Ta Ta Ta Ta Ta Ta Ta S S Ta Ta Ta Ta Ta Ta Ta Ta Ta Ta Ta Ta S S Ta Ta Ta Ta Ta Ta Ta Ta Ta Ta Ta Ta S S Ta Ta Ta Ta Ta Ta Ta Ta Ta Ta Ta Ta S S Ta Ta Ta Ta Ta Ta Ta Ta Ta Ta Ta Ta S S Ta Ta Ta Ta Ta Ta Ta Ta Ta Ta Y Si Si Y Si Si Y Si Si Y Si Si Y Si Si Y Si Si Y Si Si Y Si Si Y Si Si Y Si Si Y Si Si Y Si Si Y Si Si Y Si Si Y Si Si Y Si Si Y Si Si Y Si Si Y Si Si Y Si Si Y Si Si Y Si Si Y Si Si Y Si Si", "substrate_atoms": 84, "positions_from_the_learned_potential_A": [[1.98, 7.3, 7.26], [-0.35, 8.66, 8.07], [0.27, 12.2, 7.5], [2.25, 9.27, 8.51], [-4.47, 5.46, 8.91], [-7.04, 6.88, 9.46], [0.76, 10.92, 9.55], [0.85, 7.92, 10.48], [3.55, 9.95, 10.55], [-5.75, 5.35, 11.47], [-0.49, 12.5, 11.5], [-1.68, 7.91, 12.34], [0.78, 9.98, 12.45], [-4.48, 6.97, 13.38], [3.49, 10.92, 13.5], [0.83, 12.64, 14.13], [2.16, 8.86, 14.17], [-4.75, 5.43, 15.28], [-0.76, 8.77, 15.28], [1.84, 10.46, 16.01], [1.82, 7.35, 16.06], [-0.69, 11.38, 17.0], [-6.06, 6.35, 17.16], [0.48, 8.88, 18.0], [3.13, 8.86, 18.07], [2.01, 11.44, 19.03], [-3.37, 6.48, 18.64], [-1.02, 10.61, 19.95], [-3.27, 7.3, 7.26], [-5.61, 8.66, 8.07], [2.9, 5.12, 7.5], [-3.01, 9.27, 8.51], [6.05, 5.46, 8.91], [3.47, 6.88, 9.46], [3.39, 3.84, 9.55], [-4.41, 7.92, 10.48], [-1.7, 9.95, 10.55], [4.76, 5.35, 11.47], [2.14, 5.42, 11.5], [-6.94, 7.91, 12.34], [-4.48, 9.98, 12.45], [6.03, 6.97, 13.38], [-1.77, 10.92, 13.5], [3.46, 5.56, 14.13], [-3.07, 8.86, 14.13], [5.9, 5.42, 15.23], [1.81, 1.68, 15.28], [-3.45, 10.5, 15.87], [-3.37, 7.34, 15.99], [1.85, 4.29, 16.97], [4.38, 6.43, 16.84], [-4.75, 8.91, 17.88], [-2.08, 8.97, 17.88], [4.41, 4.4, 18.73], [-0.59, 13.36, 18.83], [2.03, 3.4, 20.04], [7.24, 7.3, 7.26], [4.91, 8.66, 8.07], [-2.36, 5.12, 7.5], [-0.38, 2.19, 8.51], [0.79, 5.46, 8.91], [-1.78, 6.88, 9.46], [-1.87, 3.84, 9.55], [6.1, 7.92, 10.48], [0.92, 2.87, 10.55], [-0.49, 5.35, 11.47], [-3.12, 5.42, 11.5], [3.58, 7.91, 12.34], [-1.85, 2.9, 12.45], [0.77, 6.97, 13.38], [0.86, 3.84, 13.5], [-1.8, 5.56, 14.13], [-0.48, 1.79, 14.17], [0.46, 5.46, 15.27], [4.45, 8.78, 15.3], [-0.84, 3.39, 16.0], [7.19, 7.35, 16.06], [-3.39, 4.24, 17.02], [-0.89, 6.37, 17.15], [5.8, 8.82, 18.03], [0.58, 1.84, 17.99], [-0.98, 4.4, 19.01], [1.7, 6.27, 18.81], [4.45, 9.59, 20.43], [2.54, 3.68, 30.88], [0.58, 1.36, 31.14], [0.57, 5.99, 31.14], [-5.34, 7.21, 29.08], [0.57, 4.88, 29.05], [0.58, 2.46, 29.06], [2.55, 3.67, 27.03], [0.58, 1.3, 27.04], [0.58, 6.04, 27.04], [-5.3, 7.27, 25.05], [0.48, 4.78, 25.06], [0.51, 2.36, 24.85], [2.51, 3.76, 23.29], [0.67, 1.88, 22.23], [0.51, 6.19, 23.15], [-5.52, 7.26, 20.79], [0.55, 5.18, 21.01], [-0.63, 2.2, 20.24], [-1.4, 10.76, 30.88], [-3.37, 8.44, 31.14], [4.52, 5.99, 31.14], [-1.4, 7.21, 29.08], [4.52, 4.88, 29.05], [-3.37, 9.54, 29.06], [-1.4, 10.75, 27.03], [-3.37, 8.38, 27.04], [4.52, 6.04, 27.04], [-1.4, 7.28, 25.02], [4.53, 4.69, 25.18], [-3.35, 9.44, 24.95], [-1.34, 10.8, 23.25], [-3.37, 8.69, 22.58], [4.52, 5.9, 23.26], [-1.17, 7.41, 20.83], [4.49, 4.3, 21.29], [-3.41, 9.1, 20.06], [-1.4, 3.68, 30.88], [4.52, 8.44, 31.14], [-3.37, 5.99, 31.14], [6.49, 7.21, 29.08], [-3.37, 4.88, 29.05], [4.52, 9.54, 29.06], [-1.4, 3.67, 27.03], [4.52, 8.38, 27.04], [-3.36, 6.04, 27.04], [6.46, 7.22, 25.09], [-3.36, 4.95, 24.92], [4.49, 9.68, 25.04], [-1.45, 3.78, 22.85], [4.5, 8.63, 22.96], [-3.34, 6.25, 22.89], [6.29, 7.02, 21.48], [-3.36, 5.03, 20.72], [4.46, 7.0, 19.32], [2.54, 10.76, 30.88], [0.58, 8.44, 31.14], [0.57, 13.07, 31.14], [2.55, 7.21, 29.08], [0.57, 11.96, 29.05], [0.58, 9.54, 29.06], [2.55, 10.75, 27.03], [0.58, 8.38, 27.04], [0.58, 13.12, 27.04], [2.55, 7.25, 25.08], [0.66, 11.96, 24.99], [0.64, 9.58, 25.03], [2.57, 10.9, 22.85], [0.62, 8.61, 22.84], [-7.23, 6.52, 23.1], [2.7, 6.98, 21.5], [0.53, 12.23, 21.1], [1.57, 9.25, 20.32]], "relaxed_positions_A": [[1.98, 7.3, 7.26], [-0.35, 8.66, 8.07], [0.27, 12.2, 7.5], [2.25, 9.27, 8.51], [-4.47, 5.46, 8.91], [-7.04, 6.88, 9.46], [0.76, 10.92, 9.55], [0.85, 7.92, 10.48], [3.55, 9.95, 10.55], [-5.75, 5.35, 11.47], [-0.49, 12.5, 11.5], [-1.68, 7.91, 12.34], [0.78, 9.98, 12.45], [-4.48, 6.97, 13.38], [3.49, 10.92, 13.5], [0.83, 12.64, 14.13], [2.18, 8.85, 14.18], [-4.78, 5.42, 15.3], [-0.78, 8.76, 15.32], [1.81, 10.45, 16.03], [1.81, 7.34, 16.09], [-0.7, 11.37, 16.99], [-6.08, 6.34, 17.18], [0.45, 8.86, 18.03], [3.11, 8.86, 18.1], [2.0, 11.47, 19.06], [-3.43, 6.47, 18.69], [-1.05, 10.58, 20.0], [-3.27, 7.3, 7.26], [-5.61, 8.66, 8.07], [2.9, 5.12, 7.5], [-3.01, 9.27, 8.51], [6.05, 5.46, 8.91], [3.47, 6.88, 9.46], [3.39, 3.84, 9.55], [-4.41, 7.92, 10.48], [-1.7, 9.95, 10.55], [4.76, 5.35, 11.47], [2.14, 5.42, 11.5], [-6.94, 7.91, 12.34], [-4.48, 9.98, 12.45], [6.03, 6.97, 13.38], [-1.77, 10.92, 13.5], [3.46, 5.56, 14.13], [-3.08, 8.84, 14.14], [5.86, 5.41, 15.26], [1.8, 1.67, 15.31], [-3.47, 10.47, 15.88], [-3.37, 7.3, 16.03], [1.87, 4.31, 16.98], [4.37, 6.45, 16.86], [-4.77, 8.91, 17.89], [-2.08, 8.96, 17.91], [4.43, 4.43, 18.73], [-0.62, 13.36, 18.85], [2.08, 3.47, 20.03], [7.24, 7.3, 7.26], [4.91, 8.66, 8.07], [-2.36, 5.12, 7.5], [-0.38, 2.19, 8.51], [0.79, 5.46, 8.91], [-1.78, 6.88, 9.46], [-1.87, 3.84, 9.55], [6.1, 7.92, 10.48], [0.92, 2.87, 10.55], [-0.49, 5.35, 11.47], [-3.12, 5.42, 11.5], [3.58, 7.91, 12.34], [-1.85, 2.9, 12.45], [0.77, 6.97, 13.38], [0.86, 3.84, 13.5], [-1.8, 5.56, 14.13], [-0.49, 1.79, 14.18], [0.44, 5.45, 15.31], [4.45, 8.8, 15.36], [-0.85, 3.39, 16.02], [7.19, 7.33, 16.09], [-3.39, 4.23, 17.04], [-0.92, 6.32, 17.2], [5.81, 8.84, 18.07], [0.58, 1.84, 18.04], [-1.02, 4.41, 19.12], [1.7, 6.26, 18.85], [4.46, 9.66, 20.46], [2.5, 3.73, 30.92], [0.54, 1.41, 31.18], [0.53, 6.04, 31.18], [-5.38, 7.26, 29.12], [0.53, 4.93, 29.09], [0.53, 2.51, 29.1], [2.51, 3.72, 27.07], [0.53, 1.35, 27.08], [0.54, 6.09, 27.08], [-5.36, 7.29, 25.1], [0.44, 4.83, 25.09], [0.46, 2.45, 24.98], [2.44, 3.77, 23.33], [0.54, 1.7, 22.61], [0.48, 6.27, 23.19], [-5.6, 7.36, 20.86], [0.55, 5.18, 21.08], [-0.56, 2.22, 20.33], [-1.44, 10.81, 30.92], [-3.41, 8.49, 31.18], [4.48, 6.04, 31.18], [-1.44, 7.26, 29.12], [4.47, 4.93, 29.09], [-3.41, 9.59, 29.1], [-1.44, 10.8, 27.07], [-3.41, 8.43, 27.08], [4.48, 6.09, 27.08], [-1.44, 7.29, 25.1], [4.48, 4.72, 25.21], [-3.4, 9.44, 24.96], [-1.37, 10.84, 23.32], [-3.41, 8.82, 22.5], [4.47, 5.95, 23.28], [-1.2, 7.39, 20.88], [4.47, 4.26, 21.32], [-3.42, 9.11, 20.06], [-1.44, 3.73, 30.92], [4.48, 8.49, 31.18], [-3.41, 6.04, 31.18], [6.45, 7.26, 29.12], [-3.41, 4.93, 29.09], [4.48, 9.59, 29.1], [-1.44, 3.72, 27.07], [4.48, 8.43, 27.08], [-3.4, 6.09, 27.08], [6.43, 7.26, 25.14], [-3.41, 4.96, 24.94], [4.47, 9.68, 25.07], [-1.46, 3.85, 22.92], [4.48, 8.65, 23.0], [-3.4, 6.37, 22.95], [6.28, 7.06, 21.54], [-3.4, 5.11, 20.85], [4.46, 7.0, 19.37], [2.5, 10.81, 30.92], [0.54, 8.49, 31.18], [0.53, 13.12, 31.18], [2.5, 7.26, 29.12], [0.53, 12.01, 29.09], [0.53, 9.59, 29.1], [2.51, 10.8, 27.07], [0.53, 8.43, 27.08], [0.54, 13.17, 27.08], [2.51, 7.27, 25.13], [0.62, 11.95, 25.06], [0.61, 9.57, 25.03], [2.53, 10.93, 22.92], [0.54, 8.71, 22.77], [-7.3, 6.34, 23.17], [2.65, 7.07, 21.56], [0.5, 12.25, 21.09], [1.56, 9.3, 20.34]], "largest_force_eV_per_A": 0.074}, "notes_on_the_results": {"warnings": ["The joined cell has rearranged, moving an atom of Si in YSi₂ by 3.1 Å, and another search could end elsewhere.", "The crystals have begun to react or mix, and the values include that. These atoms have lost at least half of their shortest bonds to their own crystal, and are bonded to the other: 6 Si of YSi₂ (from Si to Ta)."]}, "run_times": ["structure search with the learned potential PET-MAD and D3 (156 atoms): 263 s on 16 vCPUs (Intel Xeon).", "r²SCAN+rVV10 relaxation of a slab in our DFT code, 3 runs (72 to 156 atoms): 42 to 442 s each on 16 vCPUs (AMD EPYC).", "r²SCAN+rVV10 single point of a slab in our DFT code (156 atoms): 249 s on 60 vCPUs (Intel Xeon).", "r²SCAN+rVV10 single point of a slab in our DFT code, 2 runs (72 to 84 atoms): 49 to 132 s each on 16 vCPUs (AMD EPYC)."]}